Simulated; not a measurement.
{"formula": "BaHfRuO6", "space_group": "P312", "property": "band gap and magnetic moments under pressure", "method": {"name": "r²SCAN, from cells of slightly less and more volume with the shape and atoms relaxed, at 0 K", "program": "dft", "known_error": "In our tests of r²SCAN on nine mostly stiff crystals without moments, the gap's dE/d ln V was on average 1.0 eV from the measured one and its dE/dP 7 meV per GPa, though a soft crystal's error per GPa can be many times that, and those tests say nothing of a magnet's slopes."}, "notes": ["The slopes leave out spin–orbit coupling, which can change them.", "The remaining notes are on the crystal's structure and ground state.", "The magnetic orders were compared without spin–orbit coupling, which is strong on Ru, and can change which is lowest.", "r²SCAN can choose the wrong magnetic order, or give one to a crystal that really has none."], "caution": "The crystal's structure or ground state is in some doubt; see the notes after the results.", "structure": {"cell": {"a": 5.355, "c": 5.682}, "sites": [["Ba", "1a", 0, 0, 0], ["Hf", "1d", "1/3", "2/3", 0.5], ["Ru", "1f", "2/3", "1/3", 0.5], ["O", "6l", 0.3998, 0.0212, 0.6957]], "relaxed_in": "r²SCAN", "starting_structure": "a calculated one from the Alexandria database"}, "values": {"gap_slope_with_pressure_meV_per_GPa": null, "gap_slope_with_log_volume_eV": null, "least_direct_gap_slope_with_log_volume_eV": null, "log_moment_slope_with_log_volume": 0.11, "hydrostatic_bulk_modulus_GPa": 78.7}, "ground_state": {"method": "r²SCAN", "program": "dft", "energy_above_hull_meV_per_atom": 115, "band_gap_eV": 0.05, "band_gap_with_spin_orbit_eV": 0.06, "magnetic_order": "ferromagnetic", "kind_of_order_is_decided_in_this_method": false}, "notes_on_the_results": {"notes": ["With 1% less and more volume (steps of 0.01 in ln V), and the shape and atoms relaxed, in the same magnetic order, the pressure changes by +0.80 and −0.77 GPa, which is a bulk modulus of 78.7 GPa. Each 1% of volume changes a by 0.15% and c by 0.71%.", "The r²SCAN gap falls under 0.05 eV, which counts as none, when squeezed, so no slope is given. From the squeezed cell to the stretched one, the conduction bands begin 0.048, 0.053 and 0.057 eV above the top of the valence bands.", "The integral of the spin density's size, which is 0.24 μB per atom, changes by −0.12% when squeezed and by +0.10% when stretched, so d ln m/d ln V is 0.11. The net moment doesn't change.", "The remaining notes are on the crystal's structure and ground state.", "The magnetic order is undecided, since the lowest states are too close to rank with confidence.", "A distortion to a lower symmetry strains the crystal by up to 1.4% and shifts atoms by up to 0.04 Å, which is averaged out in the structure that is given.", "Without a U, the gap in r²SCAN of a compound with moments on an open d shell can be several times too narrow."]}, "run_times": {"this_property": ["r²SCAN relaxation in a fixed cell, 7 runs (9 atoms, 672 k-points, spin-polarised): from 35 s (1 step) to 2.1 min (8 steps) on 16 vCPUs (AMD EPYC), summing to 8.5 min.", "r²SCAN single point with band energies, 2 runs (9 atoms, 672 k-points, spin-polarised): 44 s (bands at 453 k-points) and 51 s (bands at 399 k-points) on 16 vCPUs (AMD EPYC).", "Together these used 2.7 vCPU-hours."]}}